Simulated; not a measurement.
{"formula": "Cs2B4O5(OH)4·H2O", "space_group": "P-1", "property": "electric field gradients and quadrupole couplings", "method": {"name": "r²SCAN", "program": "dft", "known_error": "In our tests on 74 crystals, 83 quadrupole couplings of various elements lay typically 10% from the measured ones, and within 25% four times in five, though small ones can be far off."}, "notes": ["The gradients are for atoms at rest. Vzz is the tensor's principal value of largest size. A coupling is the size of eQVzz/h, for the isotope's tabulated quadrupole moment Q (Stone, IAEA, INDC(NDS)-0833, 2021). A site's number counts its element's sites in the structure's order.", "Our tests had no ²H. Where water or a CH₃, NH₃ or NH₄ group turns, a measured coupling is an average, and can be far smaller.", "The remaining notes are on the crystal's structure and ground state.", "The gap in r²SCAN is typically 20 to 30% too narrow, by our tests."], "caution": "Some of these results are doubtful; see the notes after them.", "structure": {"cell": {"a": 7.347, "b": 8.322, "c": 9.43, "alpha": 68.12, "beta": 86.52, "gamma": 75.7}, "sites": [["Cs", "2i", 0.0905, 0.1136, 0.2152], ["Cs", "2i", 0.2032, 0.5817, 0.1908], ["H", "2i", 0.0943, 0.7411, 0.4831], ["H", "2i", 0.348, 0.6508, 0.8074], ["H", "2i", 0.3654, 0.6323, 0.5205], ["H", "2i", 0.3723, 0.9294, 0.0483], ["H", "2i", 0.4666, 0.1977, 0.3754], ["H", "2i", 0.482, 0.9071, 0.7385], ["B", "2i", 0.166, 0.2384, 0.5781], ["B", "2i", 0.2848, 0.1202, 0.8463], ["B", "2i", 0.3102, 0.42, 0.8141], ["B", "2i", 0.471, 0.2648, 0.6422], ["O", "2i", 0.0243, 0.2785, 0.4705], ["O", "2i", 0.1364, 0.1576, 0.7292], ["O", "2i", 0.2424, 0.2759, 0.8977], ["O", "2i", 0.2738, 0.9582, 0.972], ["O", "2i", 0.2755, 0.5623, 0.8622], ["O", "2i", 0.3302, 0.283, 0.5248], ["O", "2i", 0.346, 0.7386, 0.426], ["O", "2i", 0.4111, 0.4273, 0.6857], ["O", "2i", 0.4708, 0.1067, 0.7771], ["O", "2i", 0.4979, 0.21, 0.2707]], "relaxed_in": "r²SCAN", "starting_structure": "a guess, made by putting other elements into another crystal's structure, and relaxing or resizing it with learned potentials"}, "values": {"sites": {"Cs1": {"Vzz_1e21_V_per_m2": -4.51, "asymmetry": 0.74, "isotope": "133Cs", "quadrupole_coupling_size_MHz": 0.374, "highest_NQR_line_MHz": 0.076}, "Cs2": {"Vzz_1e21_V_per_m2": 5.89, "asymmetry": 0.65, "isotope": "133Cs", "quadrupole_coupling_size_MHz": 0.489, "highest_NQR_line_MHz": 0.1}, "H1": {"Vzz_1e21_V_per_m2": 3.7, "asymmetry": 0.07, "isotope": "2H", "quadrupole_coupling_size_MHz": 0.256, "highest_NQR_line_MHz": 0.197}, "H2": {"Vzz_1e21_V_per_m2": 3.19, "asymmetry": 0.09, "isotope": "2H", "quadrupole_coupling_size_MHz": 0.22, "highest_NQR_line_MHz": 0.17}, "H3": {"Vzz_1e21_V_per_m2": 3.39, "asymmetry": 0.13, "isotope": "2H", "quadrupole_coupling_size_MHz": 0.234, "highest_NQR_line_MHz": 0.183}, "H4": {"Vzz_1e21_V_per_m2": 3.73, "asymmetry": 0.1, "isotope": "2H", "quadrupole_coupling_size_MHz": 0.258, "highest_NQR_line_MHz": 0.2}, "H5": {"Vzz_1e21_V_per_m2": 3.78, "asymmetry": 0.11, "isotope": "2H", "quadrupole_coupling_size_MHz": 0.261, "highest_NQR_line_MHz": 0.203}, "H6": {"Vzz_1e21_V_per_m2": 3.26, "asymmetry": 0.11, "isotope": "2H", "quadrupole_coupling_size_MHz": 0.225, "highest_NQR_line_MHz": 0.175}, "B1": {"Vzz_1e21_V_per_m2": 2.5, "asymmetry": 0.12, "Vzz_axis": "at 89° to its shortest bond (to O)", "isotope": "11B", "quadrupole_coupling_size_MHz": 2.46, "highest_NQR_line_MHz": 1.23}, "B2": {"Vzz_1e21_V_per_m2": -0.53, "asymmetry": 0.49, "Vzz_axis": "towards a neighbouring O", "isotope": "11B", "quadrupole_coupling_size_MHz": 0.523, "highest_NQR_line_MHz": 0.272}, "B3": {"Vzz_1e21_V_per_m2": 2.5, "asymmetry": 0.13, "Vzz_axis": "at 90° to its shortest bond (to O)", "isotope": "11B", "quadrupole_coupling_size_MHz": 2.46, "highest_NQR_line_MHz": 1.23}, "B4": {"Vzz_1e21_V_per_m2": -0.57, "asymmetry": 0.36, "Vzz_axis": "at 32° to its shortest bond (to O)", "isotope": "11B", "quadrupole_coupling_size_MHz": 0.56, "highest_NQR_line_MHz": 0.286}, "O1": {"Vzz_1e21_V_per_m2": 11.3, "asymmetry": 0.36, "isotope": "17O", "quadrupole_coupling_size_MHz": 7.01, "highest_NQR_line_MHz": 2.05}, "O2": {"Vzz_1e21_V_per_m2": 8.03, "asymmetry": 0.07, "isotope": "17O", "quadrupole_coupling_size_MHz": 4.97, "highest_NQR_line_MHz": 1.49}, "O3": {"Vzz_1e21_V_per_m2": 7.73, "asymmetry": 0.1, "isotope": "17O", "quadrupole_coupling_size_MHz": 4.79, "highest_NQR_line_MHz": 1.43}, "O4": {"Vzz_1e21_V_per_m2": 12.4, "asymmetry": 0.85, "isotope": "17O", "quadrupole_coupling_size_MHz": 7.66, "highest_NQR_line_MHz": 2.08}, "O5": {"Vzz_1e21_V_per_m2": 10.4, "asymmetry": 0.39, "isotope": "17O", "quadrupole_coupling_size_MHz": 6.43, "highest_NQR_line_MHz": 1.87}, "O6": {"Vzz_1e21_V_per_m2": 7.55, "asymmetry": 0.39, "isotope": "17O", "quadrupole_coupling_size_MHz": 4.67, "highest_NQR_line_MHz": 1.36}, "O7": {"Vzz_1e21_V_per_m2": -11.4, "asymmetry": 0.96, "isotope": "17O", "quadrupole_coupling_size_MHz": 7.04, "highest_NQR_line_MHz": 1.87}, "O8": {"Vzz_1e21_V_per_m2": 7.87, "asymmetry": 0.29, "isotope": "17O", "quadrupole_coupling_size_MHz": 4.87, "highest_NQR_line_MHz": 1.44}, "O9": {"Vzz_1e21_V_per_m2": 7.4, "asymmetry": 0.94, "isotope": "17O", "quadrupole_coupling_size_MHz": 4.58, "highest_NQR_line_MHz": 1.22}, "O10": {"Vzz_1e21_V_per_m2": -13.3, "asymmetry": 0.86, "isotope": "17O", "quadrupole_coupling_size_MHz": 8.21, "highest_NQR_line_MHz": 2.22}}}, "ground_state": {"method": "r²SCAN", "program": "dft", "energy_above_hull_meV_per_atom": 0, "magnetic_order": "none"}, "notes_on_the_results": {"notes": ["By Löwdin's projections, B1's p orbital along the axis of Vzz holds 0.54 electrons, and the two across it 0.62 each on average; B3's p orbital along the axis of Vzz holds 0.54 electrons, and the two across it 0.62 each on average; B4's p orbital along the axis of Vzz holds 0.58 electrons, and the two across it 0.58 each on average. These counts move charge from anions to cations, so they compare only between sites with like neighbours, and to about 0.03 electron. In our tests an imbalance of under 0.2 electron followed the gradient poorly.", "Where the asymmetry is near 1, Vzz's sign and axis say little."]}, "run_times": {"this_property": ["r²SCAN single point with electric field gradients (44 atoms, 96 k-points): 30 s on 16 vCPUs (Intel Xeon).", "r²SCAN single point (44 atoms, 96 k-points): 42 s on 16 vCPUs (Intel Xeon).", "Together these used 19 vCPU-minutes."]}}